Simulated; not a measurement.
{"formula": "La3Au2Sn2", "space_group": "C2/m", "property": "Mössbauer parameters", "of": {"nucleus": "197Au"}, "method": {"name": "r²SCAN", "program": "dft", "known_error": "Those of linear gold(I) were 11 to 38% too small, and those of square-planar gold(III) up to 1.9 mm/s off, most of all where the measured one is near zero."}, "notes": ["Spin–orbit coupling is left out, which can move the gradients at and beside Au and Sn. In our tests it moved some heavy elements' by next to nothing, and Bi's in Bi₂Se₃ by over half.", "The line was fitted to shifts from −1.47 to +2.45 mm/s, so one outside that range may be further off."], "values": {"sites": {"Au": {"isomer_shift_mm_per_s": null, "quadrupole_splitting_mm_per_s": 3.3, "Vzz_1e21_V_per_m2": 30.5, "asymmetry": 0.35, "Vzz_axis": "at 90° to its shortest bond (to Au)"}}}, "structure": {"cell": {"a": 11.826, "b": 4.626, "c": 7.904, "beta": 109.27}, "sites": [["La", "2a", 0, 0, 0], ["La", "4i", 0.1713, 0, 0.657], ["Au", "4i", 0.3222, 0, 0.0629], ["Sn", "4i", 0.4493, 0, 0.6577]], "relaxed_in": "r²SCAN", "starting_structure": "a calculated one from the Alexandria database"}, "ground_state": {"method": "r²SCAN", "program": "dft", "energy_above_hull_meV_per_atom": 22, "magnetic_order": "none"}, "notes_on_the_results": {"notes": ["The parameters are for atoms at rest. Velocities are for the γ ray of 77.3 keV. The splitting has the sign of eQVzz, for the ground level's tabulated quadrupole moment Q of +547 mb (Stone, IAEA, INDC(NDS)-0833, 2021).", "At Au the isomer shift comes out as +5.35 mm/s.", "By Löwdin's projections in the DFT code, Au's d orbitals hold 9.61 electrons, and dxy + dx²−y² − (dxz + dyz)/2 − dz² is −0.01, with z along the axis of Vzz. These counts move charge from anions to cations, so they compare only between sites with like neighbours, and to about 0.03 electron. A positive imbalance makes Vzz more positive, but uneven p orbitals, which aren't counted, often outweigh it.", "The isomer shift is against a source in Pt, from the density at the nucleus by a straight line that is fitted to the measured shifts of 12 sites. It misses those by nearly a fifth of their range, so the shift isn't given as a value."]}, "run_times": {"this_property": ["r²SCAN single point with electric field gradients (7 atoms, 1,944 k-points): 97 s on 16 vCPUs (Intel Xeon).", "r²SCAN single point with electric field gradients on a coarser k-mesh as a check (7 atoms, 972 k-points): 3.3 min on 4 vCPUs (Intel Xeon).", "r²SCAN single point (7 atoms, 480 k-points): 17 s on 16 vCPUs (AMD EPYC).", "Together these used 44 vCPU-minutes."]}}